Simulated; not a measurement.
{"formula": "KSc(SeO4)2", "space_group": "C2/m", "property": "spin–orbit splittings at the band edges", "method": {"name": "r²SCAN with spin–orbit coupling", "program": "dft", "known_error": "In our tests on 11 semiconductors with no atom heavier than tellurium, r²SCAN's split-off energies were typically 5% under the measured ones (in Carrier and Wei, arXiv:cond-mat/0403409), while its gaps are usually too narrow, and its spin splittings have had only one test against measurement (Sakano et al., arXiv:1205.3005)."}, "notes": ["The bands, and so the gap, were made self-consistent with spin–orbit coupling, with no atom moved.", "The crystal has an inversion, which with time reversal keeps every level twofold, so no band's spins are split.", "Coordinates of k are in the reciprocal axes of the conventional cell.", "The remaining notes are on the crystal's structure and ground state.", "The gap in r²SCAN is typically 20 to 30% too narrow, by our tests."], "caution": "The crystal's structure or ground state is in some doubt; see the notes after the results.", "values": {"r²SCAN_gap_without_the_coupling_eV": 4.35, "r²SCAN_gap_with_the_coupling_eV": 4.35, "valence_top_at": "zone-boundary point k = (1, 0, 0)", "conduction_bottom_at": "zone-boundary point k = (1, 0, −0.5)", "valence_spin_splitting_meV": 0, "valence_spin_splitting_coefficient_α_eV_Å": 0, "conduction_spin_splitting_meV": 0, "conduction_spin_splitting_coefficient_α_eV_Å": 0}, "structure": {"cell": {"a": 8.646, "b": 5.564, "c": 8.006, "beta": 94.36}, "sites": [["K", "2a", 0, 0, 0], ["Sc", "2c", 0, 0, 0.5], ["Se", "4i", 0.3714, 0, 0.7123], ["O", "4i", 0.2362, 0, 0.5562], ["O", "4i", 0.308, 0, 0.8965], ["O", "8j", 0.019, 0.2598, 0.3107]], "relaxed_in": "r²SCAN", "starting_structure": "a calculated one, made by putting other elements into a structure from the Materials Project or the Crystallography Open Database and relaxing it with the learned potential PET-OMat"}, "ground_state": {"method": "r²SCAN", "program": "dft", "energy_above_hull_meV_per_atom": 0, "magnetic_order": "none"}, "notes_on_the_results": {"notes": ["Without the coupling, neither edge is a threefold level that lies clear of the other bands, so no split-off energy is given.", "The remaining notes are on the crystal's structure and ground state.", "Learned potentials relaxed some other structures of this formula and put them higher, and DFT didn't calculate them, so one may still be lower."]}, "run_times": {"this_property": ["r²SCAN+SOC single point with band energies (12 atoms, 48 k-points, with a search for the band edges over many further k-points): 5 s on 16 vCPUs (AMD EPYC)."]}}